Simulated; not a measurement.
{"formula": "Nb2O5", "space_group": "C2/m", "property": "pair of antisites", "of": {"defect": "Nb and O on each other's sites", "charge": 0}, "method": {"name": "r²SCAN supercell, relaxed in a fixed cell", "program": "dft", "known_error": "It wasn't checked against measurement; in seven tests a larger cell changed it by up to 0.34 eV, and may change it by more where the two atoms aren't neighbours or leave their sites."}, "notes": ["Only the neutral defect was calculated, though in a crystal with a gap a charged one may cost less.", "An element's sites are numbered in the order in which the structure lists them.", "The remaining notes are on the crystal's structure and ground state.", "The gap in r²SCAN is typically 20 to 30% too narrow, by our tests."], "caution": "The crystal's structure or ground state is in some doubt; see the notes after the results.", "structure": {"cell": {"a": 12.895, "b": 3.824, "c": 3.983, "beta": 90.7}, "sites": [["Nb", "4i", 0.1463, 0, 0.0664], ["O", "2a", 0, 0, 0], ["O", "4i", 0.1487, 0, 0.512], ["O", "4i", 0.3152, 0, 0.996]], "relaxed_in": "r²SCAN", "starting_structure": "a calculated one from the Materials Project"}, "values": {"energy_to_exchange_two_nearby_atoms_eV": null}, "ground_state": {"method": "r²SCAN", "program": "dft", "energy_above_hull_meV_per_atom": 8, "magnetic_order": "none"}, "notes_on_the_results": {"notes": ["Its energy isn't settled. With both atoms back on their own sites, the supercell doesn't return to the crystal's state, but stays 0.63 eV above it. In a supercell of 84 atoms that repeats every 11.5 Å, the calculation gave 8.09 eV for the exchange of Nb–O1 (4.63 Å). That is after 0.06 eV was taken off, by an estimate, for electrons or holes that crowd the bands. Relaxed again without the swap, the supercell stays 0.63 eV above the undistorted crystal, so the swap is set against the undistorted one, with only 0.05 eV taken off for that. A lone swap's energy in this crystal may be very different, so nothing here counts as a value. A learned potential (PET-OMat) gave DFT its first guess.", "The remaining notes are on the crystal's structure and ground state.", "The crystal lies 8 meV per atom above another structure of this formula, a measured one (COD 1528678) in space group C2/c."]}, "run_times": {"this_property": ["The learned potential PET-OMat, relaxations of a supercell with an antisite pair, 2 runs (84 atoms): 3.1 min (4 defect positions) and 4.8 min (9 defect positions) on 16 vCPUs (AMD EPYC).", "r²SCAN relaxation in a fixed cell, 13 runs (84 atoms, 9 k-points): from 37 s (7 steps) to 5.2 min (41 steps) on 16 vCPUs, summing to 35 min.", "r²SCAN single point, 19 runs (84 atoms): from 28 s (16 k-points) to 4.1 min (9 k-points, spin-polarised) on 16 vCPUs, summing to 20 min.", "r²SCAN single point, 2 runs (7 atoms): 7 s (192 k-points) and 9 s (108 k-points) on 4 vCPUs (AMD EPYC).", "Together these used 17 vCPU-hours.", "Its runs, timed or not, include those on the perfect crystal."]}}